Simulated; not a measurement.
{"formula": "Ni2VSn", "space_group": "C2/m", "property": "altermagnetism and spin splitting", "method": {"name": "r²SCAN", "program": "dft", "known_error": "Its classing of a given order agreed with a second analysis for all 137 antiferromagnets in our tests, so it is as sure as the calculated order and structure."}, "notes": ["In the calculated order, spins are parallel out to 4.15 Å, and opposed in all of the V–V pairs at 4.17 Å and in 3/4 at 4.31 Å. The real crystal's pattern can be another.", "The values leave out spin–orbit coupling.", "The remaining notes are on the crystal's structure and ground state.", "r²SCAN can give a metal moments that are too large, or that the real one lacks, and can choose the wrong order."], "structure": {"cell": {"a": 7.55, "b": 4.149, "c": 7.574, "beta": 113.27}, "sites": [["Ni", "4i", 0.1224, 0, 0.3716], ["Ni", "4i", 0.3746, 0, 0.1251], ["V", "4i", 0.2513, 0, 0.7503], ["Sn", "2a", 0, 0, 0], ["Sn", "2d", 0, 0.5, 0.5]], "relaxed_in": "r²SCAN", "starting_structure": "a measured one from the Crystallography Open Database"}, "values": {"is_altermagnet": false, "largest_spin_moment_within_a_sphere_μB": 1.59}, "ground_state": {"method": "r²SCAN", "program": "dft", "energy_above_hull_meV_per_atom": 84, "magnetic_order": "antiferromagnetic"}, "notes_on_the_results": {"notes": ["It isn't an altermagnet, since a translation takes one spin's atoms to the other's, which makes the two spins' bands the same at every k-point. None of the orders that were searched is one.", "The remaining notes are on the crystal's structure and ground state.", "The crystal's structure is within 0.1 Å of space group I4/mmm.", "The crystal's relaxation began in space group Fm-3m with 4 atoms in the primitive cell, and didn't keep that symmetry."]}}